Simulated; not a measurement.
{"formula": "MgPt5Sb", "space_group": "P4/mmm", "property": "optical response and colour of a metal", "method": {"name": "r²SCAN", "program": "dft", "known_error": "In our tests on 21 metals, its reflectance near 633 nm missed the measured one by 4 percentage points in the median, but by 19 to 28 in copper, TiN and AuAl₂, and in an earlier test by 38 in VN."}, "notes": ["The spectrum is that of independent particles, without local fields or spin–orbit coupling. The free electrons' damping isn't calculated, but taken as 0.1 eV. The transitions between bands are smeared by 0.1 eV, and their lifetimes, which would smooth peaks and dips, are left out.", "A reflectance is a flat surface's at normal incidence, and the colour is that of its mirror reflection in daylight. They and ε are means over polarisations. The film is free-standing and has that mean ε, and the sunlight is AM1.5G. The sphere is far smaller than the wavelength, and a value for a range is a mean over photon energy.", "The lowest plasmon is taken as the first energy at which ε₁ rises through zero with an ε₂ under 2, or under 5 if that zero is sharp. The strongest peak of energy loss can lie far higher. Over 8 eV ε₁ often grazes zero, so the plasmon can be many eV wide, and another zero could have counted. Its energy hasn't been tested against measurement."], "values": {"unscreened_plasma_energy_of_free_electrons_eV": 4.51, "polarisation_of_plasmon_and_onset": "none, as they are those of the mean ε", "lowest_plasmon_eV": 20.42, "interband_onset_eV": null, "reflectance_percent": {"450 nm": 67, "550 nm": 67, "633 nm": 66, "650 nm": 66}, "permittivity_at_633_nm": {"ε1": -6.5, "ε2": 35}, "interband_ε2": {"0.5 eV": 28, "0.75 eV": 26, "1 eV": 45, "1.25 eV": 53, "1.5 eV": 45, "2 eV": 34, "3 eV": 12, "5 eV": 5.6}, "plasmonic_quality_−ε1/ε2_at_633_nm": 0.19, "colour_CIELAB": {"L*": 85, "a*": -2, "b*": 0, "C*": 2}, "sunlight_absorbed_by_an_opaque_piece_percent": 35, "daylight_through_a_10_nm_film_percent": 13, "width_of_hyperbolic_range_eV": 0.0, "absorption_of_a_small_sphere_in_water_um2_per_um3": {"400 to 700 nm": 11, "700 to 1350 nm": 3.0}, "mean_interband_ε2_from_800_to_2500_nm": 40}, "structure": {"cell": {"a": 3.955, "c": 7.584}, "sites": [["Mg", "1a", 0, 0, 0], ["Pt", "1c", 0.5, 0.5, 0], ["Pt", "4i", 0, 0.5, 0.2595], ["Sb", "1d", 0.5, 0.5, 0.5]], "relaxed_in": "r²SCAN", "starting_structure": "a calculated one from the Alexandria database"}, "ground_state": {"method": "r²SCAN", "program": "dft", "energy_above_hull_meV_per_atom": 0, "magnetic_order": "none"}, "notes_on_the_results": {"notes": ["The mean ε₁ first rises through zero at 0.70 eV, but with an ε₂ of 31 that is too damped to count as a plasmon. The lowest zero that is sharp, or has little loss, is the plasmon at 20.42 eV.", "Up to 8 eV, the mean ε₂ of the transitions between bands has a local peak of 52 at 1.2 eV. It is already over 1 at 0.3 eV, the lowest energy that is looked at, so no onset is given. A clear window, in which it stays under 1 just above the plasmon, is looked for only where the plasmon lies under 5 eV.", "The absorption of a small sphere of it in water has no strong, clear peak between 0.5 and 5 eV, but rises to 88 μm² per μm³ by 5 eV. The sphere's plasmon needs ε₁ near −3.5 and a small ε₂.", "From 6.20 eV to 6.85 eV, ε₁ is negative for one polarisation and positive for another, and that is the widest of several such stretches. But to count as hyperbolic it has to be larger in size than ε₂ in both, and no such range is 0.05 eV wide. Within that stretch it comes nearest at 6.56 eV, where ε is −0.48 + 5.0i across c and 0.37 + 5.3i along c."]}, "run_times": {"this_property": ["r²SCAN single point with independent-particle optics (7 atoms, 486 k-points, 119 bands, k·p interpolation between the k-points): 92 s on 4 vCPUs (AMD EPYC)."]}}